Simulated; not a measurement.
{"formula": "Nb4GeB", "space_group": "P4/mcc", "property": "orbital make-up of the electronic states", "method": {"name": "r²SCAN, with Löwdin's projections of the states", "program": "our DFT code", "known_error": "In our tests on 61 crystals, our DFT code and VASP agreed within 0.05 eV on a centre and 1 point on a share nine times in ten, but another choice of orbitals often changes a share by 10 to 60% of itself, and typically moves a centre by 0.1 eV, or by 0.3 for an early metal's d and 0.7 for a metal's p."}, "notes": ["Our DFT code projects the states on free atoms' orbitals, made orthogonal by Löwdin's method, and our own script averages over energy, so counts and shares are approximate.", "A shell's centre is the mean energy of the middle 80% of its filled states, over all its element's atoms, and its marks are the means around their 10% and 90% points. Its count includes its share of the bonds, so a formally empty shell has one too.", "Energies are from the Fermi level, and states are counted down to −17 eV. A shell may have gaps between its marks, so its centre is a mean and needn't be a level. Weight in a distant band can pull a mark far out, and the centre too.", "Densities of states are of both spins, and are converged to about 5%, except beside narrow peaks and in dips. Those at the Fermi level are averaged over about 0.1 eV, so beside a steep edge they take in its tail.", "The rest of the states lies in shells that aren't named, such as most elements' outer s, or in no orbital, as between the atoms. Most metals' empty p shells aren't projected on, so their neighbours' counts and shares take in part of that weight."], "values": {"filled_shells": {"Nb 4d": {"electrons_per_atom": 4.2, "centre_eV": -2.27, "lower_mark_eV": -5.2, "upper_mark_eV": -0.6}, "Ge 4s": {"electrons_per_atom": 1.2, "centre_eV": -9.63, "lower_mark_eV": -11.7, "upper_mark_eV": -4.4}, "Ge 4p": {"electrons_per_atom": 2.8, "centre_eV": -3.84, "lower_mark_eV": -7.5, "upper_mark_eV": -1.8}, "B 2p": {"electrons_per_atom": 2.5, "centre_eV": -3.16, "lower_mark_eV": -5.5, "upper_mark_eV": -1.3}}, "states_at_the_fermi_level_per_eV_per_atom": 0.43, "mean_states_per_eV_per_atom_in_ranges_from_the_fermi_level": {"−1.5 to 0 eV": 0.61, "−0.3 to 0 eV": 0.52, "0 to 0.3 eV": 0.41, "0 to 1.5 eV": 0.54}, "shares_at_the_fermi_level_percent": {"Nb 4d": 87, "B 2p": 3, "Ge 4p": 3, "the rest": 7}, "states_at_the_fermi_level_per_eV_per_atom_of_its_element": {"Nb 4d": 0.56, "Ge 4s": 0.007, "Ge 4p": 0.068, "B 2p": 0.082}}, "structure": {"cell": {"a": 6.016, "c": 5.091}, "sites": [["Nb", "8m", 0.1842, 0.3563, 0], ["Ge", "2a", 0, 0, 0.25], ["B", "2c", 0.5, 0.5, 0.25]], "relaxed_in": "r²SCAN", "starting_structure": "a calculated one from the Alexandria database"}, "ground_state": {"method": "r²SCAN", "program": "our DFT code", "energy_above_hull_meV_per_atom": 59, "magnetic_order": "none"}, "notes_on_the_results": {"notes": ["Within 1.5 eV of the Fermi level the density of states, per eV and atom and averaged over about 0.1 eV, is highest (1.04) at the lower end of that range. Within 1.5 eV of the Fermi level it is lowest (0.30) at +0.35 eV."]}, "run_times": {"this_property": ["Our DFT code, r²SCAN single point with density of states (12 atoms, 252 k-points, 1,573-point k-mesh for the density of states): 19 s on 16 vCPUs (AMD EPYC)."]}}